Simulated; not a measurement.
{"formula": "RbNp(AsO4)2", "space_group": "R-3", "property": "relaxed structure and formation energy", "method": {"name": "r²SCAN+U (U = 1 eV on Np)", "program": "dft", "known_error": "On 18 oxides and halides of Np and Pu in our tests, each left out of the fit of its elements' energies, it missed measured formation enthalpies by 0.04 eV per atom on average, but, partly against estimated enthalpies, it put some halides 0.05 to 0.27 too low."}, "notes": ["A learned potential took the relaxation's first steps, and DFT finished it. No distortion of lower symmetry was looked for, except any that an order of spins or orbitals brings, so the crystal may be unstable against one.", "The values with spin–orbit coupling rest on a further run, with no atom moved and the spins started along c. All the others leave it out.", "The hull is built from a list of measured and predicted phases of these elements, in the same method. Most of those were relaxed by a learned potential and then loosely by DFT, which in a few left the potential's cell as it was.", "The energies of the metals with a U, and of O₂, F₂ and Cl₂, each have a shift that is fitted to measured formation enthalpies.", "A label such as O1 counts that element's sites, in the structure's order.", "The formation energy is relative to bcc Rb, Np's fitted energy, black As (not its usual form) and O₂'s fitted energy.", "Our list of phases has no other structure of this formula, so none was compared.", "The moments on neptunium are the spins alone, without the orbital moment, which opposes the spin and is usually as large or larger. The real moments on neptunium, and their order, may be quite different, or they may vanish.", "Neptunium has no stable isotope, so this crystal is radioactive.", "The formation energy isn't corrected for spin–orbit coupling.", "In our tests on NpO₂ and PuO₂, the gap in r²SCAN+U was 0.9 to 1.4 eV too narrow (against the measured gaps in McCleskey et al., J. Appl. Phys. 113, 013515, 2013).", "With spin–orbit coupling a gap in r²SCAN+U is usually too narrow, so it needn't be nearer the real one than the gap without.", "r²SCAN+U can choose the wrong magnetic order, or give one to a crystal that really has none."], "caution": "Some of these results are doubtful; see the notes after them.", "structure": {"cell": {"a": 5.183, "c": 27.049}, "sites": [["Rb", "3a", 0, 0, 0], ["Np", "3b", 0, 0, 0.5], ["As", "6c", 0, 0, 0.2394], ["O", "6c", 0, 0, 0.2996], ["O", "18f", 0.0175, 0.3771, 0.8808]], "relaxed_in": "r²SCAN+U (U = 1 eV on Np)", "before_relaxation": {"source": "a calculated one from the Alexandria database", "space_group": "R-3", "cell": {"a": 5.338, "c": 27.609}, "sites": [["Rb", "3a", 0, 0, 0], ["Np", "3b", 0, 0, 0.5], ["As", "6c", 0, 0, 0.2376], ["O", "6c", 0, 0, 0.2978], ["O", "18f", 0.0142, 0.3877, 0.8793]]}}, "values": {"formation_energy_eV_per_atom": -2.063, "energy_above_hull_meV_per_atom": 12, "band_gap_eV": 1.81, "gap_is_direct": false, "least_direct_gap_eV": 1.83, "density_g_per_cm3": 4.75, "volume_Å3_per_atom": 17.48, "magnetic_order": "ferromagnetic", "kind_of_order_is_decided_in_this_method": false, "net_moment_μB_per_formula_unit": 2.0, "band_gap_with_spin_orbit_eV": 1.51, "dimensions_of_bonding": 3, "is_polar": false, "nearest_neighbours_Å": {"As–O": 1.63, "Np–O": 2.14, "Rb–O": 3.13}, "neighbours": {"Rb": "12 O (6 at 3.13 and 6 at 3.75 Å)", "Np": "6 O at 2.14 Å [NpO₆ octahedron]", "As": "4 O (1 at 1.63 and 3 at 1.72 Å) [AsO₄ tetrahedron, angles 105 to 113°]", "O1": "1 As at 1.63 Å and 3 Rb at 3.13 Å", "O2": "1 As at 1.72 Å, 1 Np at 2.14 Å and 1 Rb at 3.75 Å"}, "shortest_distances_of_other_pairs_Å": {"Rb–As": 3.93}, "lowest_mixture_of_other_formulas": [{"formula": "RbAs3O8", "space_group": "C2/c", "share_of_atoms": 0.5, "formation_energy_eV_per_atom": -1.534, "structure_is_by_analogy": true}, {"formula": "Np2O5", "space_group": "C2/c", "share_of_atoms": 0.292, "formation_energy_eV_per_atom": -3.232, "structure_is_from": "the Materials Project"}, {"formula": "RbAsO3", "space_group": "P2_1/c", "share_of_atoms": 0.208, "formation_energy_eV_per_atom": -1.754, "structure_is_from": "Alexandria"}], "energy_above_that_mixture_meV_per_atom": 12}, "notes_on_the_results": {"notes": ["Through its 6 O, Np shares corners with 6 As. Through its 4 O, As shares corners with 3 Np. That count leaves out Rb.", "The magnetic order is undecided, since the lowest states are too close to rank with confidence.", "Occupations of the f shells' natural orbitals, out of 1 for each spin, with U = 1 eV on Np: Np, majority 1.00, 0.99, 0.26 × 2, 0.18, 0.10 × 2 and minority 0.17, 0.16 × 2, 0.08 × 2, 0.04, 0.00. These 5f orbitals are found without spin–orbit coupling, which would mix them, so the real states are combinations of them.", "The electrons with a U may settle in several states, and this is the lowest that a search found in this cell.", "The band gap is indirect, from a point near k = (0.65, −0.35, 0.99) to the zone-boundary point k = (0, 0.5, 1). Both edges of the gap belong to the majority spin. The least direct gap within one spin lies at the zone-boundary point k = (0, 0.5, 1). Here k is in the reciprocal axes of the conventional cell."]}, "run_times": {"relaxation_and_ground_state": ["The learned potential PET-OMat, first guess at the structure, which DFT may not use (12 atoms): 9 s on 4 vCPUs (AMD EPYC).", "r²SCAN+U single point, 10 runs: from 10 s (12 atoms, 49 k-points, light settings) to 36 s (24 atoms, 25 k-points, spin-polarised, light settings) on 4 vCPUs (Intel Xeon), summing to 3.8 min.", "r²SCAN+U single point, 9 runs (spin-polarised): from 19 s (12 atoms, 49 k-points) to 3.6 min (48 atoms, 64 k-points) on 16 vCPUs (Intel Xeon), summing to 10 min.", "r²SCAN+U search for the lowest filling of the orbitals, 2 runs (12 atoms, 16 k-points, spin-polarised, light settings): 12 to 16 s each on 4 vCPUs (Intel Xeon).", "r²SCAN+U relaxation (12 atoms, 49 k-points, spin-polarised, 6 steps): 32 s on 16 vCPUs (Intel Xeon).", "r²SCAN+U single point with band energies, 2 runs (12 atoms, 256 k-points, spin-polarised): 21 s (bands at 23 k-points) and 23 s (bands at 46 k-points) on 16 vCPUs (Intel Xeon).", "r²SCAN+U single point with band energies (12 atoms, 32 k-points, bands at 14 k-points, spin-polarised): 31 s on 4 vCPUs (Intel Xeon).", "r²SCAN+U+SOC single point with band energies, 2 runs (12 atoms, 32 k-points): 41 s (bands at 14 k-points) and 2.9 min (with a search for the band edges over many further k-points) on 16 vCPUs (Intel Xeon).", "Together these used 4.3 vCPU-hours."]}}